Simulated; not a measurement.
{"formula": "Sr8Bi5Te", "space_group": "I-4", "property": "electric field gradients and quadrupole couplings", "method": {"name": "r²SCAN+rVV10", "program": "dft", "known_error": "In our tests on 74 crystals, 83 quadrupole couplings of various elements lay typically 10% from the measured ones, and within 25% four times in five, though small ones can be far off."}, "notes": ["The gradients are for atoms at rest. Vzz is the tensor's principal value of largest size. A coupling is the size of eQVzz/h, for the isotope's tabulated quadrupole moment Q (Stone, IAEA, INDC(NDS)-0833, 2021, and for Bi arXiv:2503.19488). A site's number counts its element's sites in the structure's order. The gradients are calculated with harder PAW data than usual, which can change the gradients at elements other than Bi by about a tenth.", "Spin–orbit coupling is left out, which can move the gradients at and beside Bi and Te. In our tests it moved some heavy elements' by next to nothing, and Bi's in Bi₂Se₃ by over half."], "caution": "Some of these results are doubtful; see the notes after them.", "structure": {"cell": {"a": 10.071, "c": 10.089}, "sites": [["Sr", "8g", 0.0711, 0.1774, 0.3016], ["Sr", "8g", 0.0743, 0.322, 0.944], ["Bi", "2a", 0, 0, 0], ["Bi", "8g", 0.1271, 0.2509, 0.6225], ["Te", "2c", 0, 0.5, 0.25]], "relaxed_in": "r²SCAN+rVV10", "starting_structure": "a calculated one from the Alexandria database"}, "values": {"sites": {"Sr1": {"Vzz_1e21_V_per_m2": -2.27, "asymmetry": 0.97, "isotope": "87Sr", "quadrupole_coupling_size_MHz": 16.7, "highest_NQR_line_MHz": 2.56}, "Sr2": {"Vzz_1e21_V_per_m2": 2.2, "asymmetry": 0.79, "isotope": "87Sr", "quadrupole_coupling_size_MHz": 16.3, "highest_NQR_line_MHz": 2.57}, "Bi1": {"Vzz_1e21_V_per_m2": 8.73, "asymmetry": 0.0, "Vzz_axis": "along c", "isotope": "209Bi", "quadrupole_coupling_size_MHz": 89.0, "highest_NQR_line_MHz": 14.8}, "Bi2": {"Vzz_1e21_V_per_m2": 15.0, "asymmetry": 0.38, "Vzz_axis": "at 68° to its shortest bond (to Sr)", "isotope": "209Bi", "quadrupole_coupling_size_MHz": 153, "highest_NQR_line_MHz": 25.3}, "Te": {"Vzz_1e21_V_per_m2": 5.33, "asymmetry": 0.0}}}, "ground_state": {"method": "r²SCAN+rVV10", "program": "dft", "energy_above_hull_meV_per_atom": 11, "magnetic_order": "none"}, "notes_on_the_results": {"notes": ["By Löwdin's projections, Bi1's p orbital along the axis of Vzz holds 1.29 electrons, and the two across it 1.31 each on average; Bi2's p orbital along the axis of Vzz holds 1.28 electrons, and the two across it 1.33 each on average. These counts move charge from anions to cations, so they compare only between sites with like neighbours, and to about 0.03 electron. In our tests an imbalance of under 0.2 electron followed the gradient poorly.", "At Sr1, Sr2 and Te, a coarser mesh of k-points may change the gradient by up to a quarter, or by 0.04 × 10²¹ V/m² where it is small.", "Where the asymmetry is near 1, Vzz's sign and axis say little.", "The remaining notes are on the crystal's structure and ground state.", "The ground state's Fermi level lies about 0.4 eV below a gap of about 1.4 eV, with 1 hole between them for every 14 atoms.", "Spin–orbit coupling takes the ground state's density of states at the Fermi level from 0.51 to 0.32 per eV per atom. So large a change may come from a sharp peak, and is then unreliable."]}, "run_times": {"this_property": ["r²SCAN+rVV10 single point with electric field gradients, 2 runs (14 atoms, 800 eV cutoff): 49 s (192 k-points) and 97 s (500 k-points) on 16 vCPUs (AMD EPYC).", "r²SCAN+rVV10 single point (14 atoms, 192 k-points): 32 s on 16 vCPUs (AMD EPYC).", "Together these used 47 vCPU-minutes."]}}